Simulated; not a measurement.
{"formula": "SrMg3TiN4", "space_group": "Cm", "property": "lattice thermal conductivity", "of": {"temperature_K": 300}, "method": {"name": "the phonons' Boltzmann equation with three-phonon, four-phonon and isotope scattering, and wave-like tunnelling between branches, on forces from r²SCAN", "program": "The DFT code, phono3py 4.13 and FourPhonon 1.3, with our own scripts for the force constants", "known_error": "In our test of r²SCAN near 300 K on 44 crystals that are bonded in three dimensions, it lay typically 13% above single crystals' measured values and 50% above polycrystals', and one in ten was off by a factor of 2."}, "notes": ["The crystal is taken as perfectly ordered, and any mixing of its elements on one kind of site, as in a solid solution, would usually lower the conductivity, and greatly if their masses differ widely.", "The conductivity is a mean over directions, for the perfect lattice as it is at 0 K, whether or not that survives to this temperature.", "The force constants were fitted to the forces in 158 randomly displaced supercells, with Born charges found by perturbation theory with r²SCAN.", "The strongest bonds set the cubic forces' share, which says little of a loosely held atom.", "The carriers' medians are weighted by the heat that each mode carries, and that of the free path needn't be the product of the other two. These medians follow whichever modes still carry the heat, so more scattering can raise them.", "Branches are counted from the lowest at each wavevector.", "The phonons' mesh has 1,050 wavevectors, and a listed mode's share of the heat is that of all its equivalent wavevectors together. The modes nearest Γ also stand for the longer waves that the mesh misses, so their shares, and those of the lowest frequencies, depend on the mesh.", "Tunnelling between branches is in the conductivity, and is left out of the shares of the heat and of the medians.", "Wavevectors q are in the reciprocal axes of the conventional cell.", "The remaining notes are on the crystal's structure and ground state.", "The gap in r²SCAN is typically 20 to 30% too narrow, by our tests."], "values": {"conductivity_W_per_m_K": 8.9, "conductivity_by_axis_W_per_m_K": {"a": 7.6, "b": 12, "c": 6.9}, "principal_conductivities_W_per_m_K": [6.6, 7.6, 12], "isotopically_pure_conductivity_W_per_m_K": 9.1, "conductivity_in_100_nm_grains_W_per_m_K": 6.0, "conductivity_by_axis_within_one_100_nm_grain_W_per_m_K": {"a": 4.5, "b": 9.2, "c": 4.2}, "frequency_below_which_heat_is_carried_in_100_nm_grains_cm-1": {"50%": 143, "90%": 356}, "percent_of_heat_by_the_lowest_three_branches_in_100_nm_grains": 44, "lattice_thermal_diffusivity_mm2_per_s": 3.8, "isochoric_heat_capacity_MJ_per_m3_K": 2.32, "heat_carriers": {"median_free_path_nm": 20, "median_speed_km_per_s": 3.3, "median_lifetime_ps": 6.7, "percent_of_heat_capacity_that_carries_half_the_heat": 1.5}, "frequency_below_which_heat_is_carried_cm-1": {"50%": 86, "90%": 317}, "percent_of_heat_by_frequency_cm-1": {"0 to 50": 25, "50 to 100": 30, "100 to 150": 12, "150 to 200": 9, "200 to 250": 9, "250 to 300": 4, "300 to 350": 4, "350 to 400": 2, "over 400": 5}, "percent_of_heat_by_branch": {"1": 20, "2": 21, "3": 20, "4": 6, "5": 6, "6": 5, "7 to 27": 22}, "modes_that_carry_the_most_heat": [{"branch": 3, "at": "q = (0, 1/15, 0)", "equivalent_wavevectors": 2, "frequency_cm-1": 50, "speed_km_per_s": 6.8, "lifetime_ps": 61, "percent_of_heat": 3.9}, {"branch": 1, "at": "q = (1/5, 0, −1/7)", "equivalent_wavevectors": 2, "frequency_cm-1": 27, "speed_km_per_s": 4.5, "lifetime_ps": 140, "percent_of_heat": 3.5}, {"branch": 3, "at": "q = (1/5, 0, −1/7)", "equivalent_wavevectors": 2, "frequency_cm-1": 46, "speed_km_per_s": 7.2, "lifetime_ps": 44, "percent_of_heat": 2.8}, {"branch": 1, "at": "q = (1/5, 1/15, −1/7)", "equivalent_wavevectors": 4, "frequency_cm-1": 34, "speed_km_per_s": 4.1, "lifetime_ps": 48, "percent_of_heat": 1.9}, {"branch": 2, "at": "q = (1/5, 1/15, −1/7)", "equivalent_wavevectors": 4, "frequency_cm-1": 38, "speed_km_per_s": 3.9, "lifetime_ps": 54, "percent_of_heat": 1.9}, {"branch": 1, "at": "q = (0, 1/15, 0)", "equivalent_wavevectors": 2, "frequency_cm-1": 21, "speed_km_per_s": 4.2, "lifetime_ps": 74, "percent_of_heat": 1.8}, {"branch": 3, "at": "q = (1/5, 0, 0)", "equivalent_wavevectors": 2, "frequency_cm-1": 60, "speed_km_per_s": 6.9, "lifetime_ps": 24, "percent_of_heat": 1.8}, {"branch": 1, "at": "q = (0, 1/15, 1/7)", "equivalent_wavevectors": 4, "frequency_cm-1": 41, "speed_km_per_s": 4.3, "lifetime_ps": 38, "percent_of_heat": 1.7}], "heat_capacity_weighted_anharmonic_linewidth_percent_of_frequency": 1.1, "cubic_forces_at_classical_thermal_displacements_percent_of_harmonic": 15, "four_phonon_percent_of_heat_carrying_phonons_scattering": 6, "tunnelling_percent_of_conductivity": 3}, "structure": {"cell": {"a": 11.71, "b": 3.438, "c": 8.337, "beta": 134.07}, "sites": [["Sr", "2a", 0, 0, 0], ["Mg", "2a", 0.1741, 0, 0.8271], ["Mg", "2a", 0.366, 0, 0.5538], ["Mg", "2a", 0.8147, 0, 0.1869], ["Ti", "2a", 0.6309, 0, 0.4469], ["N", "2a", 0.2095, 0, 0.6151], ["N", "2a", 0.4136, 0, 0.1782], ["N", "2a", 0.5907, 0, 0.8559], ["N", "2a", 0.7439, 0, 0.3594]], "relaxed_in": "r²SCAN", "starting_structure": "a calculated one, made by putting other elements into a structure from the Materials Project or the Crystallography Open Database and relaxing it with the learned potential PET-OMat"}, "ground_state": {"method": "r²SCAN", "program": "dft", "energy_above_hull_meV_per_atom": 35, "magnetic_order": "none"}, "notes_on_the_results": {"notes": ["The direction of the lowest principal value lies 12° from the normal to a and b.", "The conductivity would be 7% higher without four-phonon scattering, and 3% lower in the relaxation-time approximation.", "Our own correction for the longest sound waves, which phono3py's mesh samples poorly, gives 13% of the conductivity.", "The grains' walls are taken to scatter every phonon. The conductivity in grains includes 0.24 W/(m K) of tunnelling, which was calculated again with the walls' scattering added to the modes' widths. The values by axis within one grain include tunnelling.", "By the fitted force constants, the lowest optical mode at Γ is 89 cm⁻¹, moving the atoms mostly along b, with 67% of its kinetic energy on Sr, 12% on Mg and 11% on N; and the lowest mode of the waves that double the cell, at q = (0, 0, 1/2), is 65 cm⁻¹, moving the atoms mostly along b, with 95% of its kinetic energy on Sr. A mode can be low because its atoms are heavy, so these shares needn't show which atom is held most loosely.", "A separate calculation of its harmonic spectrum, by frozen waves, found no imaginary mode at its own wavevectors.", "The remaining notes are on the crystal's structure and ground state.", "The crystal lies 35 meV per atom above another structure of this formula, one built by analogy with a form of SrMg₃SiN₄, in space group I4_1/a."]}, "run_times": {"this_property": ["Drawing of randomly displaced supercells: 1 s on 4 vCPUs (Intel Xeon).", "r²SCAN single point, 160 runs: from 7 s (27 atoms, 2×2×2 k-mesh) to 27 s (45 atoms, 8 k-points) on 4 vCPUs, summing to 41 min.", "r²SCAN single point, 2 runs (45 atoms, 12 k-points): 9 s each on 16 vCPUs (AMD EPYC).", "r²SCAN DFPT permittivity and Born charges with their ground state (9 atoms, 144 k-points, further k-points of its own for the field's response): 12 s on 16 vCPUs (AMD EPYC).", "phono3py and FourPhonon, phonon Boltzmann transport with three-phonon scattering and randomly sampled four-phonon processes, after a fit of force constants to given forces (9 atoms, 1,050 three-phonon q-points): 5.5 min on 16 vCPUs (AMD EPYC).", "Together these used 4.3 vCPU-hours."]}}